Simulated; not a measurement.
{"material": "Ru(0001) on HfSiO₄(100) (zircon structure)", "family": "metal films on oxides and halides", "design": {"metal": "Ru(0001)", "substrate": "HfSiO4(100)"}, "interface": "Ru(0001) on HfSiO₄(100) (zircon structure)", "metal_structure": "hcp", "model": "A clean film on a clean face, at 0 K. It is strained to a common cell with at least six of its atoms to a layer, and never to a smaller one or a multiple of that, even where the two lattices match, so it usually meets the face at many different sites. The work of adhesion is the work to part them, or twice the metal's surface energy if that is less. The contact angle follows from it by the Young–Dupré equation.", "method": "r²SCAN+rVV10 with PAW at 450 eV, in the DFT code. The learned potential PET-MAD searched for the face's reconstruction and the film's placing, and DFT relaxed the lowest that it found, with the ceramic's lower half held and the film's outer layers rigid. There is no dipole correction. Each material's crystal and surface energy, and an insulator's band edges, were calculated once beforehand, and aren't among this design's timed runs.", "check_against_measurements": {"summary": "The work of adhesion was compared with published wetting, mostly read at second hand (Harding 1970, Ogino 1973, Li 1992, Gladkikh 2015, and others). Nearly all is of liquid drops, whose works were divided by 0.78, the median ratio of the liquids' measured tensions to the calculated surface energies. On 46 pairs, changes were 0.73 J/m² off, against 0.84 for predicting none, but changes of substrate alone were no better than predicting none, and Fe, Co and Ni on silica came out about 1 J/m² too low. So the least change is supported only for a change of metal. A single contact angle, fitted to all pairs, does better, at 0.60. Pairs that reacted in the laboratory were left out, though some are allowed here, such as Ti on MgO. The angle was not scored, and the height and the barrier are unchecked. Three pairs that were found later, on Y₂O₃ and BaTiO₃, were missed by 0.4 to 0.6 J/m², and leave those figures nearly as they are. Only 16 of the listed crystals were compared, so the rest are unchecked, as are films of Sb, Bi and compounds.", "properties": {"work of adhesion": {"bar": "missed, with an error in a change of 0.73 J/m² where at most 0.45 was allowed, and 73% of signs right where 80% were needed", "least_change_taken_as_resolved": "0.8 J/m²"}}, "failed": {"a work of adhesion's change between two substrates": "an error in a change of 0.68 J/m², against a bar of 0.45 and 0.60 for predicting no change"}}, "warnings": ["To fit the cell, the film is strained by over 7% in one direction, far more than a thick film would hold. The work to part is that strained film's, while the metal's surface energy, which sets the contact angle and caps the work of adhesion, is the unstrained one."], "work_of_adhesion_J_per_m2": 1.26, "work_to_part_J_per_m2": 1.26, "work_to_part_before_sides_relax_J_per_m2": 1.62, "work_to_part_by_PET_MAD_J_per_m2": 0.67, "given_back_as_sides_relax_J_per_m2": {"film": 0.03, "ceramic": 0.32}, "contact_angle_degrees": 128, "metal_surface_energy_J_per_m2": 3.24, "ceramic_surface_energy_mean_of_both_faces_J_per_m2": 1.37, "first_layer_above_highest_ceramic_atom_angstrom": 1.96, "first_layer_to_nearest_ceramic_atom": {"Ru–O": {"least_angstrom": 2.06, "mean_angstrom": 2.73, "film_atoms": 18, "film_atoms_near_the_least": 6, "near_means_within_angstrom": 0.35}, "Ru–Hf": {"least_angstrom": 3.2, "mean_angstrom": 3.61, "film_atoms": 18, "film_atoms_near_the_least": 7, "near_means_within_angstrom": 0.35}, "Ru–Si": {"least_angstrom": 3.25, "mean_angstrom": 3.65, "film_atoms": 18, "film_atoms_near_the_least": 8, "near_means_within_angstrom": 0.35}}, "in_the_top_angstrom_of_a_cell_of_the_bare_face": "2 O", "area_angstrom2": 117.5, "film_principal_strains": [0.0973, -0.0547], "angle_as_laid_between_film_shortest_in_plane_bond_and_face_shortest_repeat_degrees": 7.8, "k_mesh": [3, 2, 1], "electron_barrier_with_HSE06_edges_eV": 2.98, "ceramic_HSE06_gap_on_its_mesh_eV": 7.3, "barrier_range_over_the_middle_atoms_eV": 0.44, "barrier_definition": "The bulk's HSE06 conduction edge, lined up on the electrostatic potential at the slab's middle atoms, less the slab's r²SCAN+rVV10 Fermi level. The range is the span of those atoms' line-ups. That span is between single sites of a thin, relaxed slab, and isn't the mean's error. In 173 test designs the innermost atoms alone moved the mean by at most about 0.25 eV.", "bulk_HSE06_and_r2SCAN_edges_seconds_on_16_CPUs": 36, "structure_relaxed_by_PET_MAD": {"cell_angstrom": [[5.964, 6.567, 0.0], [-11.928, 6.567, 0.0], [0.0, 0.0, 28.264]], "elements": ["O", "O", "O", "O", "O", "O", "Hf", "Hf", "Hf", "Si", "Si", "Si", "O", "O", "O", "O", "O", "O", "Hf", "Hf", "Hf", "Si", "Si", "Si", "O", "O", "O", "O", "O", "O", "O", "O", "O", "O", "O", "O", "O", "O", "O", "O", "O", "O", "Hf", "Hf", "Hf", "Si", "Si", "Si", "O", "O", "O", "O", "O", "O", "Hf", "Hf", "Hf", "Si", "Si", "Si", "O", "O", "O", "O", "O", "O", "O", "O", "O", "O", "O", "O", "O", "O", "O", "O", "O", "O", "Hf", "Hf", "Hf", "O", "O", "O", "Si", "Si", "Si", "O", "O", "O", "Hf", "Hf", "Hf", "Si", "Si", "Si", "O", "O", "O", "O", "O", "O", "O", "O", "O", "O", "O", "O", "Ru", "Ru", "Ru", "Ru", "Ru", "Ru", "Ru", "Ru", "Ru", "Ru", "Ru", "Ru", "Ru", "Ru", "Ru", "Ru", "Ru", "Ru", "Ru", "Ru", "Ru", "Ru", "Ru", "Ru", "Ru", "Ru", "Ru", "Ru", "Ru", "Ru", "Ru", "Ru", "Ru", "Ru", "Ru", "Ru", "Ru", "Ru", "Ru", "Ru", "Ru", "Ru", "Ru", "Ru", "Ru", "Ru", "Ru", "Ru", "Ru", "Ru", "Ru", "Ru", "Ru", "Ru", "Ru", "Ru", "Ru", "Ru", "Ru", "Ru", "Ru", "Ru", "Ru", "Ru", "Ru", "Ru", "Ru", "Ru", "Ru", "Ru", "Ru", "Ru"], "positions_angstrom": [[-3.484, 8.208, 5.5], [-9.448, 8.208, 5.5], [2.48, 8.208, 5.5], [-8.445, 4.925, 5.5], [3.483, 4.925, 5.5], [-2.481, 4.925, 5.5], [-6.773, 4.925, 6.723], [-6.773, 11.491, 6.723], [-0.808, 4.925, 6.723], [-2.275, 8.208, 6.557], [-8.239, 8.208, 6.557], [-2.275, 1.642, 6.557], [-1.126, 9.391, 6.553], [-7.09, 9.391, 6.553], [-1.126, 2.825, 6.553], [-1.126, 7.025, 6.553], [-7.09, 7.025, 6.553], [4.838, 7.025, 6.553], [-5.156, 8.208, 6.723], [0.808, 1.642, 6.723], [0.808, 8.208, 6.723], [-3.69, 11.491, 6.557], [2.274, 4.925, 6.557], [-3.69, 4.925, 6.557], [-10.803, 6.108, 6.553], [1.126, 6.108, 6.553], [-4.838, 6.108, 6.553], [-4.839, 10.308, 6.553], [1.126, 3.742, 6.553], [-4.839, 3.742, 6.553], [-3.259, 8.208, 7.901], [-9.224, 8.208, 7.901], [2.705, 8.208, 7.901], [-8.669, 4.925, 7.901], [3.259, 4.925, 7.901], [-2.705, 4.925, 7.901], [-6.311, 4.925, 8.747], [-6.311, 11.492, 8.747], [-0.346, 4.925, 8.747], [-5.618, 8.208, 8.747], [0.346, 1.642, 8.747], [0.346, 8.208, 8.747], [-3.728, 8.208, 9.956], [-9.692, 8.208, 9.956], [2.237, 8.208, 9.956], [-5.218, 11.492, 9.956], [0.746, 4.925, 9.956], [-5.218, 4.925, 9.956], [-10.108, 6.139, 9.956], [1.82, 6.139, 9.956], [-4.144, 6.139, 9.956], [-4.144, 10.277, 9.956], [1.82, 3.711, 9.956], [-4.144, 3.711, 9.956], [-8.201, 4.925, 9.956], [3.728, 4.925, 9.956], [-2.236, 4.925, 9.956], [-0.745, 8.208, 9.956], [-6.71, 8.208, 9.956], [-0.745, 1.642, 9.956], [-1.82, 9.423, 9.956], [-7.784, 9.423, 9.956], [-1.82, 2.856, 9.956], [-1.82, 6.994, 9.956], [-7.784, 6.994, 9.956], [4.144, 6.994, 9.956], [-6.272, 4.932, 11.212], [-6.29, 11.496, 11.192], [-0.324, 4.92, 11.192], [-5.67, 8.197, 11.222], [0.318, 1.647, 11.2], [0.337, 8.209, 11.183], [-3.322, 8.2, 12.028], [-9.27, 8.183, 12.068], [2.68, 8.218, 12.031], [-8.616, 4.941, 12.042], [3.305, 4.924, 12.028], [-2.663, 4.911, 12.048], [-6.714, 4.909, 13.267], [-6.719, 11.48, 13.234], [-0.742, 4.938, 13.23], [-1.111, 9.412, 13.197], [-7.155, 9.393, 13.329], [-1.161, 2.852, 13.332], [-2.22, 8.22, 13.219], [-8.258, 8.189, 13.345], [-2.241, 1.633, 13.275], [-1.127, 7.017, 13.205], [-7.154, 6.981, 13.418], [4.84, 7.012, 13.303], [-5.226, 8.202, 13.276], [0.739, 1.631, 13.232], [0.758, 8.209, 13.223], [-3.733, 11.453, 13.254], [2.244, 4.921, 13.258], [-3.695, 4.951, 13.305], [-10.776, 6.108, 13.263], [1.136, 6.115, 13.272], [-4.816, 6.137, 13.323], [-4.856, 10.272, 13.228], [1.153, 3.713, 13.261], [-4.778, 3.73, 13.335], [-3.318, 8.269, 14.399], [-9.434, 8.2, 14.48], [2.566, 8.132, 14.391], [-8.585, 4.762, 14.416], [3.395, 4.968, 14.386], [-2.534, 5.056, 14.431], [-4.599, 6.186, 16.453], [-2.724, 8.366, 16.398], [-5.271, 8.719, 16.49], [-7.712, 9.233, 16.529], [-10.302, 9.552, 16.518], [-0.314, 10.642, 16.518], [-2.993, 11.111, 16.47], [-5.749, 11.34, 16.486], [-8.47, 11.745, 16.445], [-11.177, 12.083, 16.423], [-13.846, 12.343, 16.398], [-1.2, 13.197, 16.419], [-4.03, 13.509, 16.387], [-6.669, 13.849, 16.386], [-9.392, 14.25, 16.409], [-12.037, 14.58, 16.406], [-6.916, 16.454, 16.543], [-9.606, 16.827, 16.603], [-3.06, 6.915, 18.483], [-1.204, 9.028, 18.489], [-3.721, 9.52, 18.482], [-6.323, 9.823, 18.549], [-8.892, 10.278, 18.544], [1.083, 11.332, 18.554], [-1.584, 11.7, 18.503], [-4.271, 12.085, 18.49], [-6.992, 12.38, 18.495], [-9.668, 12.763, 18.495], [-12.357, 13.077, 18.476], [-5.787, 7.208, 18.51], [-2.502, 14.179, 18.482], [-5.206, 14.517, 18.454], [-7.867, 14.872, 18.469], [-10.515, 15.252, 18.475], [-11.492, 10.613, 18.516], [-8.162, 17.559, 18.543], [-4.527, 6.258, 20.636], [-2.539, 8.447, 20.636], [-5.19, 8.812, 20.636], [-7.84, 9.177, 20.636], [-10.491, 9.542, 20.636], [-0.551, 10.636, 20.636], [-3.202, 11.001, 20.636], [-5.852, 11.366, 20.636], [-8.503, 11.73, 20.636], [-11.154, 12.095, 20.636], [-13.804, 12.46, 20.636], [-1.213, 13.19, 20.636], [-3.864, 13.554, 20.636], [-6.515, 13.919, 20.636], [-9.166, 14.284, 20.636], [-11.816, 14.649, 20.636], [-7.178, 16.473, 20.636], [-9.828, 16.838, 20.636], [-2.981, 6.866, 22.764], [-0.993, 9.055, 22.764], [-3.643, 9.42, 22.764], [-6.294, 9.785, 22.764], [-8.945, 10.15, 22.764], [0.996, 11.244, 22.764], [-1.655, 11.609, 22.764], [-4.306, 11.974, 22.764], [-6.957, 12.338, 22.764], [-9.608, 12.703, 22.764], [-12.258, 13.068, 22.764], [-5.631, 7.231, 22.764], [-2.318, 14.162, 22.764], [-4.969, 14.527, 22.764], [-7.619, 14.892, 22.764], [-10.27, 15.257, 22.764], [-11.596, 10.514, 22.764], [-8.282, 17.446, 22.764]]}, "structure_relaxed_by_DFT": {"cell_angstrom": [[5.964, 6.567, 0.0], [-11.928, 6.567, 0.0], [0.0, 0.0, 28.264]], "elements": ["O", "O", "O", "O", "O", "O", "Hf", "Hf", "Hf", "Si", "Si", "Si", "O", "O", "O", "O", "O", "O", "Hf", "Hf", "Hf", "Si", "Si", "Si", "O", "O", "O", "O", "O", "O", "O", "O", "O", "O", "O", "O", "O", "O", "O", "O", "O", "O", "Hf", "Hf", "Hf", "Si", "Si", "Si", "O", "O", "O", "O", "O", "O", "Hf", "Hf", "Hf", "Si", "Si", "Si", "O", "O", "O", "O", "O", "O", "O", "O", "O", "O", "O", "O", "O", "O", "O", "O", "O", "O", "Hf", "Hf", "Hf", "O", "O", "O", "Si", "Si", "Si", "O", "O", "O", "Hf", "Hf", "Hf", "Si", "Si", "Si", "O", "O", "O", "O", "O", "O", "O", "O", "O", "O", "O", "O", "Ru", "Ru", "Ru", "Ru", "Ru", "Ru", "Ru", "Ru", "Ru", "Ru", "Ru", "Ru", "Ru", "Ru", "Ru", "Ru", "Ru", "Ru", "Ru", "Ru", "Ru", "Ru", "Ru", "Ru", "Ru", "Ru", "Ru", "Ru", "Ru", "Ru", "Ru", "Ru", "Ru", "Ru", "Ru", "Ru", "Ru", "Ru", "Ru", "Ru", "Ru", "Ru", "Ru", "Ru", "Ru", "Ru", "Ru", "Ru", "Ru", "Ru", "Ru", "Ru", "Ru", "Ru", "Ru", "Ru", "Ru", "Ru", "Ru", "Ru", "Ru", "Ru", "Ru", "Ru", "Ru", "Ru", "Ru", "Ru", "Ru", "Ru", "Ru", "Ru"], "positions_angstrom": [[-3.484, 8.208, 5.5], [-9.448, 8.208, 5.5], [2.48, 8.208, 5.5], [-8.445, 4.925, 5.5], [3.483, 4.925, 5.5], [-2.481, 4.925, 5.5], [-6.773, 4.925, 6.723], [-6.773, 11.491, 6.723], [-0.808, 4.925, 6.723], [-2.275, 8.208, 6.557], [-8.239, 8.208, 6.557], [-2.275, 1.642, 6.557], [-1.126, 9.391, 6.553], [-7.09, 9.391, 6.553], [-1.126, 2.825, 6.553], [-1.126, 7.025, 6.553], [-7.09, 7.025, 6.553], [4.838, 7.025, 6.553], [-5.156, 8.208, 6.723], [0.808, 1.642, 6.723], [0.808, 8.208, 6.723], [-3.69, 11.491, 6.557], [2.274, 4.925, 6.557], [-3.69, 4.925, 6.557], [-10.803, 6.108, 6.553], [1.126, 6.108, 6.553], [-4.838, 6.108, 6.553], [-4.839, 10.308, 6.553], [1.126, 3.742, 6.553], [-4.839, 3.742, 6.553], [-3.259, 8.208, 7.901], [-9.224, 8.208, 7.901], [2.705, 8.208, 7.901], [-8.669, 4.925, 7.901], [3.259, 4.925, 7.901], [-2.705, 4.925, 7.901], [-6.311, 4.925, 8.747], [-6.311, 11.492, 8.747], [-0.346, 4.925, 8.747], [-5.618, 8.208, 8.747], [0.346, 1.642, 8.747], [0.346, 8.208, 8.747], [-3.728, 8.208, 9.956], [-9.692, 8.208, 9.956], [2.237, 8.208, 9.956], [-5.218, 11.492, 9.956], [0.746, 4.925, 9.956], [-5.218, 4.925, 9.956], [-10.108, 6.139, 9.956], [1.82, 6.139, 9.956], [-4.144, 6.139, 9.956], [-4.144, 10.277, 9.956], [1.82, 3.711, 9.956], [-4.144, 3.711, 9.956], [-8.201, 4.925, 9.956], [3.728, 4.925, 9.956], [-2.236, 4.925, 9.956], [-0.745, 8.208, 9.956], [-6.71, 8.208, 9.956], [-0.745, 1.642, 9.956], [-1.82, 9.423, 9.956], [-7.784, 9.423, 9.956], [-1.82, 2.856, 9.956], [-1.82, 6.994, 9.956], [-7.784, 6.994, 9.956], [4.144, 6.994, 9.956], [-6.277, 4.933, 11.189], [-6.301, 11.495, 11.17], [-0.328, 4.909, 11.176], [-5.655, 8.195, 11.193], [0.33, 1.652, 11.176], [0.345, 8.2, 11.165], [-3.315, 8.191, 11.997], [-9.268, 8.184, 12.03], [2.679, 8.214, 12.005], [-8.611, 4.932, 12.001], [3.3, 4.91, 11.999], [-2.656, 4.92, 12.018], [-6.718, 4.893, 13.27], [-6.712, 11.474, 13.248], [-0.738, 4.936, 13.228], [-1.113, 9.411, 13.145], [-7.154, 9.39, 13.284], [-1.158, 2.854, 13.293], [-2.207, 8.213, 13.184], [-8.229, 8.171, 13.282], [-2.228, 1.627, 13.236], [-1.132, 6.998, 13.168], [-7.138, 6.965, 13.342], [4.841, 7.0, 13.224], [-5.206, 8.208, 13.276], [0.746, 1.613, 13.223], [0.763, 8.2, 13.252], [-3.74, 11.453, 13.2], [2.246, 4.911, 13.231], [-3.704, 4.945, 13.26], [-10.77, 6.112, 13.202], [1.145, 6.106, 13.236], [-4.804, 6.14, 13.308], [-4.84, 10.262, 13.153], [1.169, 3.69, 13.254], [-4.766, 3.716, 13.275], [-3.293, 8.258, 14.374], [-9.391, 8.143, 14.439], [2.6, 8.124, 14.378], [-8.603, 4.79, 14.376], [3.396, 4.959, 14.364], [-2.552, 5.013, 14.41], [-4.607, 6.292, 16.404], [-2.694, 8.404, 16.387], [-5.28, 8.83, 16.411], [-7.854, 9.17, 16.452], [-10.486, 9.624, 16.414], [-0.434, 10.7, 16.417], [-3.096, 11.101, 16.406], [-5.832, 11.386, 16.392], [-8.536, 11.717, 16.417], [-11.242, 12.153, 16.36], [-13.926, 12.367, 16.362], [-1.231, 13.179, 16.403], [-3.88, 13.657, 16.38], [-6.559, 13.903, 16.382], [-9.259, 14.311, 16.409], [-11.911, 14.675, 16.376], [-7.085, 16.498, 16.436], [-9.766, 16.894, 16.457], [-3.084, 6.929, 18.427], [-1.136, 9.092, 18.431], [-3.74, 9.52, 18.416], [-6.384, 9.846, 18.436], [-9.01, 10.224, 18.454], [0.956, 11.33, 18.441], [-1.686, 11.678, 18.443], [-4.36, 12.076, 18.397], [-7.036, 12.394, 18.43], [-9.713, 12.762, 18.42], [-12.382, 13.12, 18.408], [-5.75, 7.286, 18.423], [-2.434, 14.21, 18.446], [-5.102, 14.586, 18.406], [-7.747, 14.934, 18.426], [-10.421, 15.309, 18.413], [-11.632, 10.61, 18.418], [-8.3, 17.53, 18.452], [-4.561, 6.285, 20.523], [-2.573, 8.474, 20.523], [-5.224, 8.839, 20.523], [-7.874, 9.204, 20.523], [-10.525, 9.568, 20.523], [-0.585, 10.663, 20.523], [-3.236, 11.028, 20.523], [-5.886, 11.392, 20.523], [-8.537, 11.757, 20.523], [-11.188, 12.122, 20.523], [-13.839, 12.487, 20.523], [-1.248, 13.216, 20.523], [-3.898, 13.581, 20.523], [-6.549, 13.946, 20.523], [-9.2, 14.311, 20.523], [-11.85, 14.676, 20.523], [-7.212, 16.5, 20.523], [-9.862, 16.864, 20.523], [-3.015, 6.893, 22.65], [-1.027, 9.082, 22.65], [-3.678, 9.447, 22.65], [-6.328, 9.812, 22.65], [-8.979, 10.176, 22.65], [0.961, 11.271, 22.65], [-1.69, 11.636, 22.65], [-4.34, 12.0, 22.65], [-6.991, 12.365, 22.65], [-9.642, 12.73, 22.65], [-12.292, 13.095, 22.65], [-5.666, 7.258, 22.65], [-2.352, 14.189, 22.65], [-5.003, 14.554, 22.65], [-7.654, 14.919, 22.65], [-10.304, 15.284, 22.65], [-11.63, 10.541, 22.65], [-8.316, 17.473, 22.65]]}, "run_times": ["search of a film's placings with PET-MAD (180 atoms): 134 s on 16 vCPUs (AMD EPYC).", "r²SCAN+rVV10 relaxation of a slab, 5 runs (72 to 180 atoms): 50 to 930 s each on 16 vCPUs (AMD EPYC, Intel Xeon).", "r²SCAN+rVV10 levels of a slab (180 atoms): 206 s on 16 vCPUs (AMD EPYC)."]}